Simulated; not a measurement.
{"formula": "WMnPt6", "space_group": "P4/mmm", "property": "altermagnetism and spin splitting", "method": {"name": "r²SCAN", "program": "dft", "known_error": "Its classing of a given order agreed with a second analysis for all 137 antiferromagnets in our tests, so it is as sure as the calculated order and structure."}, "notes": ["In the calculated order, spins are opposed in half of the Mn–Mn pairs at 3.94 Å and in all at 5.57 Å. The real crystal's pattern can be another.", "The values leave out spin–orbit coupling.", "The remaining notes are on the crystal's structure and ground state.", "r²SCAN can give a metal moments that are too large, or that the real one lacks, and can choose the wrong order."], "structure": {"cell": {"a": 3.936, "c": 7.84}, "sites": [["W", "1a", 0, 0, 0], ["Mn", "1b", 0, 0, 0.5], ["Pt", "1c", 0.5, 0.5, 0], ["Pt", "1d", 0.5, 0.5, 0.5], ["Pt", "4i", 0, 0.5, 0.2433]], "relaxed_in": "r²SCAN", "starting_structure": "a calculated one, made by putting other elements into a structure from the Materials Project or the Crystallography Open Database and relaxing it with the learned potential PET-OMat"}, "values": {"is_altermagnet": false, "largest_spin_moment_within_a_sphere_μB": 4.24}, "ground_state": {"method": "r²SCAN", "program": "dft", "energy_above_hull_meV_per_atom": 11, "magnetic_order": "antiferromagnetic"}, "notes_on_the_results": {"notes": ["It isn't an altermagnet, since a translation takes one spin's atoms to the other's, which makes the two spins' bands the same at every k-point. None of the orders that were searched is one."]}}